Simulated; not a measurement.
{"formula": "BaTiO3", "space_group": "P6_3/mmc", "property": "band gap under pressure", "method": {"name": "r²SCAN, from cells of slightly less and more volume with the shape and atoms relaxed, at 0 K", "program": "dft", "known_error": "In our tests of r²SCAN on nine mostly stiff crystals without moments, the gap's dE/d ln V was on average 1.0 eV from the measured one and its dE/dP 7 meV per GPa, though a soft crystal's error per GPa can be many times that."}, "notes": ["The remaining notes are on the crystal's structure and ground state.", "A crystal with this formula and space group has been made, but this one began from another, predicted structure, and needn't have the same arrangement of atoms.", "The crystal lies 33 meV per atom above another structure of this formula, a measured one (COD 9016624) in space group R3m.", "The gap in r²SCAN is typically 20 to 30% too narrow, by our tests."], "caution": "Some of these results are doubtful; see the notes after them.", "structure": {"cell": {"a": 5.757, "c": 9.467}, "sites": [["Ba", "2a", 0, 0, 0], ["Ba", "2c", "1/3", "2/3", 0.25], ["Ti", "4f", "1/3", "2/3", 0.6113], ["O", "6g", 0.5, 0, 0], ["O", "6h", 0.8149, 0.6298, 0.25]], "relaxed_in": "r²SCAN", "starting_structure": "a calculated one from the Alexandria database"}, "values": {"gap_slope_with_pressure_meV_per_GPa": null, "gap_slope_with_log_volume_eV": null, "least_direct_gap_slope_with_log_volume_eV": null, "hydrostatic_bulk_modulus_GPa": 133}, "measured": ["Measured on BaTiO3 (tetragonal perovskite, P4mm): bulk modulus 124.6 GPa (290 K, high-pressure neutron powder diffraction).", "Measured on BaTiO3 (P4mm): bulk modulus 174 GPa.", "Measured on BaTiO3 (P4mm): bulk modulus 156 GPa."], "ground_state": {"method": "r²SCAN", "program": "dft", "energy_above_hull_meV_per_atom": 33, "band_gap_eV": 2.25, "magnetic_order": "none"}, "notes_on_the_results": {"notes": ["With 2% less and more volume (steps of 0.02 in ln V), and the shape and atoms relaxed, the pressure changes by +2.78 and −2.53 GPa, which is a bulk modulus of 133 GPa. Each 1% of volume changes a by 0.37% and c by 0.27%.", "The r²SCAN gap changes by −11 meV when squeezed and by −1 meV when stretched. Those make no single slope. The squeezed side alone gives a dE/d ln V of 0.57 eV and the stretched side −0.04, and neither counts as a result.", "The least direct gap changes by −11 meV when squeezed and by −1 meV when stretched. Those make no single slope. The squeezed side alone gives a dE/d ln V of 0.57 eV and the stretched side −0.04, and neither counts as a result."]}, "run_times": {"this_property": ["r²SCAN relaxation in a fixed cell, 5 runs (20 atoms, 196 k-points): from 9 s (2 steps) to 17 s (4 steps) on 16 vCPUs (Intel Xeon), summing to 64 s.", "r²SCAN single point with band energies, 3 runs (20 atoms, 48 k-points, bands at 34 k-points): 15 s each on 4 vCPUs (Intel Xeon), summing to 45 s.", "Together these used 20 vCPU-minutes."]}}